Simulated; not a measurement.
{"formula": "BaBiTe2F", "space_group": "P4/nmm", "property": "effective masses", "method": {"name": "r²SCAN+rVV10 without spin–orbit coupling or phonons, as the bare bands' conductivity masses, averaged over each edge's carriers at 300 K", "program": "The DFT code and BoltzTraP2 26.3.1", "known_error": "In our tests on two lead chalcogenides, of whose gaps spin–orbit coupling takes much, masses without it were about four times the measured ones or more."}, "notes": ["A carrier's mass is the harmonic mean over directions.", "The distance to the next band is the least at one k-point, among the states within 0.1 eV of the edge.", "Spin–orbit coupling splits a degenerate valence top, and can make the holes' density-of-states mass lighter.", "Coordinates of k are in the reciprocal axes of the conventional cell.", "The remaining notes are on the crystal's structure and ground state.", "The ground state's two gaps alone don't show whether spin–orbit coupling has inverted the bands.", "Without spin–orbit coupling, the gap in r²SCAN+rVV10 of a compound of Pb, Bi or Po can be far wider than the real one, as it is in PbTe and Bi₂Te₃.", "With spin–orbit coupling a gap in r²SCAN+rVV10 is usually too narrow, unless the bands are inverted, so it needn't be nearer the real one than the gap without."], "caution": "Some of these results are doubtful; see the notes after them.", "structure": {"origin_choice": 2, "cell": {"a": 4.461, "c": 15.795}, "sites": [["Ba", "2c", 0.25, 0.25, 0.0919], ["Bi", "2c", 0.25, 0.25, 0.628], ["Te", "2c", 0.25, 0.25, 0.4026], ["Te", "2c", 0.25, 0.25, 0.8075], ["F", "2a", 0.75, 0.25, 0]], "relaxed_in": "r²SCAN+rVV10", "starting_structure": "a calculated one from the Alexandria database"}, "values": {"electron_mass_mₑ": 0.21, "electron_masses_by_direction_mₑ": {"in the ab plane": 0.14, "along c": 30}, "electron_density_of_states_mass_mₑ": 2.6, "effective_density_of_conduction_states_at_300_K_per_cm3": 1.1e+20, "conduction_bottom_at": "near k = (0.47, 0, 0.36)", "distance_to_the_next_conduction_band_eV": 0.0, "hole_mass_mₑ": 1.7, "hole_masses_by_direction_mₑ": {"in the ab plane": 1.2, "along c": 14}, "hole_density_of_states_mass_mₑ": 4.2, "effective_density_of_valence_states_at_300_K_per_cm3": 2.2e+20, "valence_top_at": "Γ", "distance_to_the_next_valence_band_eV": 0.0}, "ground_state": {"method": "r²SCAN+rVV10", "program": "dft", "energy_above_hull_meV_per_atom": 43, "magnetic_order": "none"}, "notes_on_the_results": {"notes": ["Spin–orbit coupling, which is left out, takes much of HSE06's gap, so the real masses may be far from these, and even several times lighter.", "Two bands meet at the valence top, to within 5 meV.", "Spin–orbit coupling may invert these bands, which would make these masses false.", "The interpolation failed our checks on a uniform k-mesh of 243 points, so these masses are from one of 486, with any finer points near the band edges.", "A check of the slopes at some points suggests that the interpolation makes the electrons about 7% too light."]}, "run_times": {"this_property": ["r²SCAN+rVV10 single point with band energies, 3 runs (10 atoms, 72 k-points): from 7 s (bands at 2 k-points) to 14 s (bands at 30 k-points) on 4 vCPUs (AMD EPYC), summing to 32 s.", "r²SCAN+rVV10 single point with band energies, 11 runs (10 atoms, 72 k-points): from 10 s (bands at 60 k-points) to 29 s (bands at 758 k-points) on 16 vCPUs (AMD EPYC), summing to 3.5 min.", "BoltzTraP2, band interpolation and Boltzmann transport (10 atoms, 9 bands, 649 irreducible k-points): 40 s on 4 vCPUs (AMD EPYC).", "BoltzTraP2, band interpolation and Boltzmann transport (10 atoms, 9 bands, 1,738 irreducible k-points): 91 s on 32 vCPUs (AMD EPYC).", "Together these used 1.8 vCPU-hours."]}}